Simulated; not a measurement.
{"formula": "ScCoNiGa", "space_group": "F-43m", "property": "optical response and colour of a metal", "method": {"name": "r²SCAN", "program": "dft", "known_error": "In our tests on 21 metals, its reflectance near 633 nm missed the measured one by 4 percentage points in the median, but by 19 to 28 in copper, TiN and AuAl₂, and in an earlier test by 38 in VN."}, "notes": ["The spectrum is that of independent particles, without local fields or spin–orbit coupling. The free electrons' damping isn't calculated, but taken as 0.1 eV. The transitions between bands are smeared by 0.1 eV, and their lifetimes, which would smooth peaks and dips, are left out.", "A reflectance is a flat surface's at normal incidence, and the colour is that of its mirror reflection in daylight. They and ε are means over polarisations. The film is free-standing and has that mean ε, and the sunlight is AM1.5G. The sphere is far smaller than the wavelength, and a value for a range is a mean over photon energy. The dip is the lowest clear local minimum from 390 to 750 nm, and its place is only rough.", "These are the figures of the magnetic order that is given, and can change much with that order. The plasma energy and colour can be far off if the moments are false. Its magnetic order, with its orbitals, has less symmetry than the structure, and so adds to any difference between polarisations. Domains, or warmth, would average that part out.", "The lowest plasmon is taken as the first energy at which ε₁ rises through zero with an ε₂ under 2, or under 5 if that zero is sharp. The strongest peak of energy loss can lie far higher. Over 8 eV ε₁ often grazes zero, so the plasmon can be many eV wide, and another zero could have counted. Its energy hasn't been tested against measurement.", "The remaining notes are on the crystal's structure and ground state.", "r²SCAN puts the magnetic metals Cr, Fe and Co too low in energy beside many of their compounds, so one that has been made can seem unstable, most of all where that element is among its competing phases.", "r²SCAN can give a metal moments that are too large, or that the real one lacks, and can choose the wrong order."], "caution": "The crystal's structure or ground state is in some doubt; see the notes after the results.", "structure": {"cell": {"a": 6}, "sites": [["Sc", "4a", 0, 0, 0], ["Co", "4c", 0.25, 0.25, 0.25], ["Ni", "4d", 0.75, 0.75, 0.75], ["Ga", "4b", 0.5, 0.5, 0.5]], "relaxed_in": "r²SCAN", "starting_structure": "a calculated one from the Open Quantum Materials Database"}, "values": {"unscreened_plasma_energy_of_free_electrons_eV": 3.99, "polarisation_of_plasmon_and_onset": "in the direction in which the crystal conducts best", "lowest_plasmon_eV": 15.26, "interband_onset_eV": null, "reflectance_percent": {"450 nm": 44, "550 nm": 52, "633 nm": 49, "650 nm": 50}, "permittivity_at_633_nm": {"ε1": 3.4, "ε2": 17}, "dip_in_reflectance": {"wavelength_nm": 390, "reflectance_percent": 36}, "interband_ε2": {"0.5 eV": 17, "0.75 eV": 29, "1 eV": 29, "1.25 eV": 33, "1.5 eV": 23, "2 eV": 18, "3 eV": 9.6, "5 eV": 12}, "colour_CIELAB": {"L*": 77, "a*": -4, "b*": 7, "C*": 8}, "sunlight_absorbed_by_an_opaque_piece_percent": 46, "daylight_through_a_10_nm_film_percent": 25, "width_of_hyperbolic_range_eV": null, "absorption_of_a_small_sphere_in_water_um2_per_um3": {"400 to 700 nm": 18, "700 to 1350 nm": 5.4}, "mean_interband_ε2_from_800_to_2500_nm": 27}, "ground_state": {"method": "r²SCAN", "program": "dft", "energy_above_hull_meV_per_atom": 22, "magnetic_order": "antiferromagnetic"}, "notes_on_the_results": {"notes": ["The free electrons' plasma energy is 3.99 eV (4.2 along b, 4.2 along a and 3.6 along c). The plasmon is given for light polarised in the direction in which the crystal conducts best. That polarisation's ε₁ first rises through zero at 0.80 eV, but with an ε₂ of 32 that is too damped to count as a plasmon. The lowest zero that is sharp, or has little loss, is the plasmon at 15.26 eV.", "Up to 8 eV, the mean ε₂ of the transitions between bands has local peaks of 34 at 1.2 eV and 14 at 4.5 eV. For light polarised in the direction in which the crystal conducts best, the ε₂ of the transitions between bands is already over 1 at 0.3 eV, the lowest energy that is looked at, so no onset is given. A clear window, in which it stays under 1 just above the plasmon, is looked for only where the plasmon lies under 5 eV.", "At 633 nm, depending on the polarisation, the reflectance runs from 48 to 50%, a contrast of 2 points.", "The absorption of a small sphere of it in water has no strong, clear peak between 0.5 and 5 eV, but rises to 43 μm² per μm³ by 5 eV. The sphere's plasmon needs ε₁ near −3.5 and a small ε₂.", "From 1.57 eV to 1.96 eV, ε₁ is negative for one polarisation and positive for another, and that is the widest of several such stretches. But to count as hyperbolic it has to be larger in size than ε₂ in both, and no such range is 0.05 eV wide. Within that stretch it comes nearest at 1.76 eV, where ε is −4.2 + 20i along b and 4.9 + 15i along c.", "The order of its spins splits polarisations that the structure makes alike, so its contrast between polarisations and any hyperbolic range may owe something to that order, and aren't given as values.", "The remaining notes are on the crystal's structure and ground state.", "In its magnetic order, a distortion strains the crystal by up to 0.3%, which is averaged out in the structure that is given."]}, "run_times": {"this_property": ["r²SCAN single point with independent-particle optics (8 atoms, 2,048 k-points, 126 bands, k·p interpolation between the k-points, spin-polarised): 2.7 min on 16 vCPUs (AMD EPYC)."]}}